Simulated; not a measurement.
{"material": "amorphous Al₀.₈Si₀.₂O₀.₃₆N₀.₈₃ on InAlAs₂", "family": "amorphous insulators on silicon, germanium and other cubic channels", "design": {"channel": "InAlAs2", "host": "Al", "guest": "Si", "share": 0.2, "nitrogen": 0.7}, "what": "one cell of amorphous Al₀.₈Si₀.₂O₀.₃₆N₀.₈₃", "formula": "Al48N50O21Si12", "method": "Quenched from the melt with the learned potential PET-MAD, which also gave the vibrations, and relaxed with its cell in r²SCAN (our DFT code). The gap with vibrations is from one snapshot, so its difference from the gap at rest is noisy. A gap is at Γ. It passes over one filled level for every 20 anions, and up to as many empty ones that are spread over fewer than ten atoms. Our DFT code is version 0.2.0, and VASP is version 6.6.1, in our patched build r10. PET-MAD gives forces in two ways, as the gradient of its energy and by a quicker direct prediction, which needn't agree with it. This cell was quenched with the gradient, and the glasses in the method's own check against measurements with the direct forces. The optical permittivity is from r²SCAN in VASP.", "check_against_measurements": {"summary": "This method failed its check, against internal photoemission from one group on 12 channels and photoemission from seven groups on silicon. Between channels, a change in the insulator's conduction edge over the channel's valence edge was 0.68 eV off (root mean square), where 0.5 was allowed and predicting no change gives 0.70. A change of insulator was 0.69 eV off for electrons, against 0.64, and 0.87 for holes, against 0.92. Without silica, both were about twice as far off as predicting no change. Against internal photoemission, the conduction edges of insulators other than silica lay 0.5 eV too low on silicon, on average, and 0.5 eV too high on germanium. Barriers for holes were 0.7 eV too high on average, and Al₂O₃'s and HfO₂'s on silicon 0.9 to 2.3 eV too high. Nine of the alloy channels weren't compared, SiGe among them. The channel's gap, which the barrier for electrons subtracts, is unchecked, as are the density, the permittivity and the bonds.", "properties": {}}, "caveats": ["By our own rule, a cell is partly crystallised if its cations' strongest Bragg peak is over half a perfect crystal's. Glassy ones have 0.15 to 0.4 of it, and some lie between.", "The hybrid's gaps of these glasses can miss those of real films by about 2 eV either way. Silica's is 9.9 eV against a measured 8.9 (Afanas'ev and Stesmans, 2000)."], "quench_ps": 13.8, "partly_crystallised": false, "density_g_cm3": 3.117, "optical_permittivity_zz": 3.955, "gap_ev": {"r2scan": 3.284, "hse06": 4.076, "dielectric_dependent_pbe0": 4.839, "dielectric_dependent_pbe0_with_vibrations": 4.715}, "cations": {"Al": {"anions_around": 4.229, "median_bond_angstrom": 1.894}, "Si": {"anions_around": 4.083, "median_bond_angstrom": 1.723}}, "largest_force_left_ev_angstrom": 0.025, "structure_from_learned_potential": {"lattice_angstrom": [[11.253, 0.0, 0.0], [0.0, 11.253, 0.0], [0.0, 0.0, 11.253]], "sites_fractional": [["O", 0.2864, 0.2832, 0.0698], ["N", 0.1218, 0.3352, 0.2391], ["Al", 0.2673, 0.481, 0.5658], ["N", 0.6102, 0.1012, 0.2264], ["O", 0.9354, 0.5159, 0.1938], ["Al", 0.42, 0.8219, 0.3098], ["O", 0.1593, 0.5123, 0.0991], ["Si", 0.4086, 0.9232, 0.7014], ["N", 0.5781, 0.7909, 0.3757], ["Al", 0.8809, 0.1054, 0.6851], ["N", 0.5894, 0.6684, 0.5775], ["Al", 0.2565, 0.1593, 0.979], ["O", 0.743, 0.4172, 0.4517], ["Al", 0.9028, 0.1801, 0.443], ["O", 0.8276, 0.0084, 0.0909], ["Al", 0.7394, 0.7769, 0.2423], ["N", 0.6819, 0.2512, 0.021], ["Al", 0.9935, 0.3343, 0.706], ["Al", 0.8115, 0.3356, 0.972], ["N", 0.2649, 0.3777, 0.4403], ["Al", 0.6317, 0.5277, 0.9483], ["Al", 0.1199, 0.8763, 0.2962], ["Al", 0.1656, 0.1104, 0.3597], ["Al", 0.2916, 0.3146, 0.2223], ["O", 0.1331, 0.8203, 0.1542], ["O", 0.8512, 0.6246, 0.7514], ["Al", 0.237, 0.6484, 0.8279], ["N", 0.8165, 0.7162, 0.1127], ["N", 0.0189, 0.4645, 0.3919], ["Al", 0.367, 0.5581, 0.3069], ["Al", 0.2124, 0.4036, 0.9943], ["N", 0.3868, 0.7005, 0.2029], ["N", 0.276, 0.6318, 0.5157], ["N", 0.7886, 0.9149, 0.3258], ["N", 0.4023, 0.4262, 0.2183], ["N", 0.4238, 0.4391, 0.6406], ["Si", 0.0685, 0.738, 0.9376], ["N", 0.7728, 0.6408, 0.3626], ["Al", 0.4154, 0.6776, 0.5974], ["Al", 0.6989, 0.6204, 0.7], ["Al", 0.127, 0.8854, 0.786], ["Si", 0.8798, 0.5912, 0.0733], ["N", 0.5179, 0.2435, 0.4524], ["Si", 0.7727, 0.37, 0.5855], ["Si", 0.6678, 0.9587, 0.8188], ["Al", 0.9404, 0.7441, 0.6868], ["Al", 0.7228, 0.773, 0.9918], ["N", 0.6371, 0.6661, 0.8576], ["N", 0.7829, 0.2198, 0.573], ["N", 0.0716, 0.219, 0.45], ["N", 0.9146, 0.3608, 0.8397], ["N", 0.7882, 0.4987, 0.9888], ["N", 0.5526, 0.8749, 0.7503], ["Si", 0.0851, 0.4956, 0.2362], ["Al", 0.022, 0.5046, 0.549], ["Al", 0.3855, 0.3039, 0.5319], ["N", 0.0929, 0.7192, 0.784], ["O", 0.4038, 0.1686, 0.9005], ["N", 0.6274, 0.8455, 0.1264], ["O", 0.7215, 0.0452, 0.7129], ["Si", 0.6236, 0.6514, 0.4236], ["N", 0.8691, 0.1874, 0.2727], ["Al", 0.1178, 0.9711, 0.0801], ["N", 0.7751, 0.8784, 0.8819], ["Al", 0.0054, 0.2171, 0.9061], ["Al", 0.8908, 0.9708, 0.9453], ["Al", 0.8903, 0.7211, 0.4564], ["O", 0.8991, 0.1014, 0.861], ["Al", 0.8158, 0.4812, 0.3174], ["Si", 0.2135, 0.355, 0.7636], ["N", 0.9157, 0.0365, 0.5205], ["O", 0.0861, 0.1278, 0.0398], ["Al", 0.4665, 0.137, 0.3216], ["N", 0.8068, 0.799, 0.5778], ["N", 0.3969, 0.6666, 0.764], ["N", 0.0661, 0.0262, 0.2488], ["N", 0.0445, 0.7965, 0.419], ["O", 0.0194, 0.8976, 0.6749], ["N", 0.1604, 0.2795, 0.8853], ["N", 0.4566, 0.8024, 0.9624], ["N", 0.2218, 0.7269, 0.9743], ["Al", 0.9003, 0.5238, 0.8619], ["N", 0.0411, 0.895, 0.9441], ["Al", 0.5967, 0.3813, 0.3902], ["Al", 0.5688, 0.206, 0.9135], ["Al", 0.5519, 0.4795, 0.1968], ["Al", 0.5875, 0.8374, 0.562], ["O", 0.9796, 0.6462, 0.5653], ["N", 0.1912, 0.0257, 0.5054], ["N", 0.287, 0.9232, 0.7912], ["O", 0.5705, 0.5859, 0.0825], ["N", 0.5337, 0.5408, 0.3671], ["Al", 0.0087, 0.2186, 0.1697], ["Al", 0.4052, 0.1717, 0.7445], ["N", 0.6864, 0.4489, 0.6777], ["Al", 0.6556, 0.0073, 0.0883], ["N", 0.5617, 0.2304, 0.7304], ["N", 0.1288, 0.4339, 0.6575], ["Al", 0.1481, 0.1637, 0.5946], ["O", 0.4376, 0.0554, 0.6473], ["N", 0.2619, 0.4795, 0.8531], ["O", 0.6099, 0.0426, 0.9295], ["Al", 0.33, 0.9415, 0.4724], ["Al", 0.6144, 0.9605, 0.3381], ["O", 0.938, 0.2837, 0.0487], ["N", 0.182, 0.609, 0.2899], ["Al", 0.7125, 0.2345, 0.1869], ["N", 0.6835, 0.3893, 0.2431], ["O", 0.6431, 0.9926, 0.5075], ["Al", 0.0459, 0.9365, 0.5255], ["N", 0.4443, 0.9817, 0.3565], ["O", 0.2684, 0.0009, 0.0304], ["Si", 0.5616, 0.3821, 0.7238], ["Al", 0.2286, 0.6855, 0.1381], ["Si", 0.5106, 0.7474, 0.8377], ["Al", 0.3152, 0.8718, 0.9486], ["Si", 0.1202, 0.3482, 0.3945], ["N", 0.4131, 0.8424, 0.5741], ["Si", 0.1862, 0.7057, 0.415], ["O", 0.3048, 0.1726, 0.2964], ["Al", 0.8814, 0.0231, 0.2428], ["N", 0.9851, 0.6181, 0.9697], ["N", 0.0283, 0.1801, 0.6985], ["Al", 0.7969, 0.9355, 0.4922], ["Al", 0.6323, 0.1394, 0.5994], ["N", 0.5316, 0.4265, 0.8668], ["N", 0.2832, 0.2456, 0.6663], ["O", 0.9092, 0.4128, 0.6005], ["Al", 0.5053, 0.7342, 0.0973], ["N", 0.2637, 0.8296, 0.3695], ["Al", 0.4101, 0.5062, 0.7987]]}, "structure_after_r2scan": {"lattice_angstrom": [[10.873, -0.05, -0.013], [-0.05, 11.485, -0.094], [-0.013, -0.094, 11.386]], "sites_fractional": [["O", 0.289, 0.2841, 0.0685], ["N", 0.1213, 0.3401, 0.2386], ["Al", 0.2678, 0.4842, 0.5669], ["N", 0.6089, 0.1018, 0.2251], ["O", 0.9374, 0.5192, 0.1921], ["Al", 0.4225, 0.8187, 0.306], ["O", 0.1644, 0.5134, 0.099], ["Si", 0.416, 0.9241, 0.7004], ["N", 0.5836, 0.7865, 0.3682], ["Al", 0.8792, 0.1079, 0.6819], ["N", 0.5881, 0.6658, 0.5767], ["Al", 0.2545, 0.1582, 0.9841], ["O", 0.7346, 0.4138, 0.4503], ["Al", 0.9004, 0.178, 0.4402], ["O", 0.8303, 0.0087, 0.0906], ["Al", 0.733, 0.7785, 0.2476], ["N", 0.6817, 0.251, 0.0214], ["Al", 0.9863, 0.3403, 0.7016], ["Al", 0.809, 0.3418, 0.9733], ["N", 0.2619, 0.382, 0.4431], ["Al", 0.6284, 0.5334, 0.948], ["Al", 0.1176, 0.8664, 0.2966], ["Al", 0.1656, 0.1058, 0.3582], ["Al", 0.2941, 0.3128, 0.2191], ["O", 0.1301, 0.8144, 0.1545], ["O", 0.8498, 0.6214, 0.7479], ["Al", 0.232, 0.6478, 0.8299], ["N", 0.8142, 0.7157, 0.1204], ["N", 0.0086, 0.4611, 0.3909], ["Al", 0.367, 0.5593, 0.2951], ["Al", 0.2179, 0.4033, 0.9931], ["N", 0.3847, 0.7008, 0.1985], ["N", 0.2657, 0.6348, 0.5263], ["N", 0.79, 0.9192, 0.324], ["N", 0.4046, 0.4257, 0.214], ["N", 0.4175, 0.4329, 0.6462], ["Si", 0.067, 0.7451, 0.9402], ["N", 0.7751, 0.6373, 0.3673], ["Al", 0.4106, 0.6882, 0.5978], ["Al", 0.6917, 0.6068, 0.7011], ["Al", 0.1282, 0.8867, 0.7866], ["Si", 0.8788, 0.5941, 0.0764], ["N", 0.5102, 0.2453, 0.4467], ["Si", 0.7625, 0.3637, 0.5797], ["Si", 0.6728, 0.9559, 0.823], ["Al", 0.9403, 0.743, 0.6884], ["Al", 0.7282, 0.779, 0.9976], ["N", 0.6391, 0.6646, 0.8564], ["N", 0.7755, 0.2158, 0.5708], ["N", 0.0723, 0.2181, 0.4452], ["N", 0.9109, 0.367, 0.8377], ["N", 0.7871, 0.5005, 0.9907], ["N", 0.5597, 0.87, 0.751], ["Si", 0.0871, 0.4949, 0.2343], ["Al", 0.0169, 0.5049, 0.5485], ["Al", 0.3804, 0.304, 0.5327], ["N", 0.0885, 0.7249, 0.7872], ["O", 0.4023, 0.1631, 0.9015], ["N", 0.6263, 0.8481, 0.1271], ["O", 0.7226, 0.0431, 0.7179], ["Si", 0.6216, 0.6503, 0.4226], ["N", 0.8736, 0.1853, 0.2683], ["Al", 0.1225, 0.9714, 0.0887], ["N", 0.7829, 0.8776, 0.8845], ["Al", 0.0023, 0.2283, 0.893], ["Al", 0.8972, 0.9781, 0.9469], ["Al", 0.8879, 0.7202, 0.4599], ["O", 0.9053, 0.1026, 0.8606], ["Al", 0.8228, 0.4797, 0.3247], ["Si", 0.2147, 0.3558, 0.7615], ["N", 0.9211, 0.0394, 0.5215], ["O", 0.0938, 0.1279, 0.0557], ["Al", 0.4653, 0.1343, 0.321], ["N", 0.8006, 0.8063, 0.5745], ["N", 0.3938, 0.668, 0.7615], ["N", 0.0689, 0.013, 0.2538], ["N", 0.0422, 0.7947, 0.4224], ["O", 0.0231, 0.8955, 0.6717], ["N", 0.1656, 0.2793, 0.884], ["N", 0.462, 0.8028, 0.96], ["N", 0.2239, 0.7287, 0.9733], ["Al", 0.8989, 0.5281, 0.8631], ["N", 0.0475, 0.8995, 0.9465], ["Al", 0.5864, 0.3817, 0.3823], ["Al", 0.5712, 0.1961, 0.9152], ["Al", 0.5582, 0.4796, 0.1919], ["Al", 0.6106, 0.8318, 0.574], ["O", 0.9775, 0.6458, 0.5664], ["N", 0.1956, 0.0277, 0.5043], ["N", 0.2925, 0.9267, 0.7918], ["O", 0.5679, 0.5875, 0.0821], ["N", 0.5301, 0.5421, 0.3631], ["Al", 0.009, 0.2267, 0.1627], ["Al", 0.4017, 0.1683, 0.7476], ["N", 0.6809, 0.4431, 0.6755], ["Al", 0.654, 0.0054, 0.0925], ["N", 0.5629, 0.2302, 0.7397], ["N", 0.1266, 0.4342, 0.6578], ["Al", 0.144, 0.1649, 0.591], ["O", 0.4547, 0.0553, 0.6544], ["N", 0.2563, 0.4824, 0.8536], ["O", 0.6121, 0.0383, 0.9321], ["Al", 0.3326, 0.9375, 0.4698], ["Al", 0.6153, 0.9614, 0.3411], ["O", 0.9432, 0.2882, 0.0405], ["N", 0.1829, 0.6068, 0.293], ["Al", 0.7119, 0.2346, 0.1853], ["N", 0.6881, 0.3891, 0.2414], ["O", 0.6448, 0.9903, 0.5088], ["Al", 0.0508, 0.9358, 0.5258], ["N", 0.4428, 0.9792, 0.3524], ["O", 0.2754, 0.0, 0.0335], ["Si", 0.5572, 0.3775, 0.7309], ["Al", 0.2249, 0.6825, 0.1334], ["Si", 0.5122, 0.7462, 0.8364], ["Al", 0.3184, 0.8744, 0.9482], ["Si", 0.1164, 0.3484, 0.3928], ["N", 0.4186, 0.8467, 0.5736], ["Si", 0.1844, 0.7029, 0.4184], ["O", 0.3024, 0.1732, 0.2912], ["Al", 0.8871, 0.0229, 0.2402], ["N", 0.9825, 0.6258, 0.9708], ["N", 0.0242, 0.1901, 0.6968], ["Al", 0.8016, 0.9387, 0.4867], ["Al", 0.6249, 0.1293, 0.6089], ["N", 0.5278, 0.4336, 0.8669], ["N", 0.2818, 0.2415, 0.6648], ["O", 0.9029, 0.4102, 0.5945], ["Al", 0.5044, 0.7342, 0.0941], ["N", 0.2653, 0.8225, 0.3723], ["Al", 0.4079, 0.5112, 0.7948]]}, "run_times": ["r²SCAN and HSE06 on the channel's crystal in our DFT code (8 atoms): 322 s on 16 vCPUs (Intel Xeon).", "melt and quench of the insulator on the channel with PET-MAD, 10 runs (285 atoms): 717 to 1,866 s each on 16 vCPUs (AMD EPYC, Intel Xeon).", "r²SCAN relaxation of the stack in our DFT code, 10 runs (285 atoms): 189 to 485 s each on 16 vCPUs (AMD EPYC, Intel Xeon).", "melt, quench and vibrations of the glass with PET-MAD, on its energy's gradient, 6 runs (131 atoms): 5,900 to 5,985 s each on 4 vCPUs (AMD EPYC).", "r²SCAN relaxation of the glass in our DFT code, 6 runs (131 atoms): 82 to 400 s each on 16 vCPUs (AMD EPYC, Intel Xeon).", "levels of the glass in our DFT code, once with HSE06 and twice with dielectric-dependent PBE0, 6 runs (131 atoms): 157 to 368 s each on 16 vCPUs (AMD EPYC, Intel Xeon)."]}